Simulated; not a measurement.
{"formula": "Zr2Rh3Ga9", "space_group": "Cmcm", "property": "relaxed structure and formation energy", "method": {"name": "r²SCAN", "program": "dft", "known_error": "On alloys and other crystals with few anions or none in our tests, it missed measured formation enthalpies by 0.05 eV per atom and volumes by 1.5% on average. Its competing phases and elements may have used any of our builds. Put on one zero, their energies agreed within 0.13 meV per atom in nine of ten, but about one magnetic run in fifty ended in another state."}, "notes": ["A learned potential took the relaxation's first steps, and DFT finished it. No distortion of lower symmetry was looked for, except any that an order of spins or orbitals brings, so the crystal may be unstable against one.", "The hull is built from a list of measured and predicted phases of these elements, in the same method. Most of those were relaxed by a learned potential and then loosely by DFT, which in a few left the potential's cell as it was.", "In our tests the cohesive energies of 22 transition metals missed by 0.4 eV per atom on average, and a compound carries its elements' errors in proportion.", "A label such as Rh1 counts that element's sites, in the structure's order.", "The formation energy is relative to ω-Zr (lower in r²SCAN than its usual form), fcc Rh and α-Ga.", "Our list of phases has no other structure of this formula, so none was compared."], "caution": "Some of these results are doubtful; see the notes after them.", "values": {"formation_energy_eV_per_atom": -0.665, "energy_above_hull_meV_per_atom": 0, "cohesive_energy_eV_per_atom": 4.47, "band_gap_eV": 0.0, "states_at_fermi_level_per_eV_per_atom": 0.18, "unenhanced_sommerfeld_coefficient_mJ_per_K2_per_mol_of_atoms": 0.42, "density_g_per_cm3": 8.47, "volume_Å3_per_atom": 15.67, "magnetic_order": "none", "dimensions_of_bonding": 3, "is_polar": false, "nearest_neighbours_Å": {"Rh–Ga": 2.49, "Zr–Ga": 2.92}, "neighbours": {"Zr": "11 Ga at 2.92 to 3.05 Å and 6 Rh (2 at 3.36, 2 at 3.37 and 2 at 3.38 Å)", "Rh1 and Rh2": "8 Ga at 2.49 to 2.62 Å and 4 Zr at 3.36 to 3.38 Å", "Ga1 and Ga3": "2 Rh at 2.49 Å, 6 Ga at 2.69 to 2.76 Å and 2 Zr at 2.97 to 3.04 Å", "Ga2": "3 Rh (1 at 2.55 and 2 at 2.62 Å), 5 Ga (2 at 2.71, 1 at 2.83 and 2 at 2.86 Å) and 2 Zr at 2.92 Å", "Ga4": "3 Rh (1 at 2.50 and 2 at 2.58 Å), 6 Ga at 2.69 to 3.16 Å and 3 Zr (1 at 2.93, 1 at 2.95 and 1 at 3.05 Å)"}, "lowest_mixture_of_other_formulas": [{"formula": "Rh3Ga5", "space_group": "P-1", "share_of_atoms": 0.571, "formation_energy_eV_per_atom": -0.633, "structure_is_from": "the Materials Project"}, {"formula": "ZrGa2", "space_group": "Imma", "share_of_atoms": 0.429, "formation_energy_eV_per_atom": -0.642, "structure_is_from": "our own calculations"}], "energy_above_that_mixture_meV_per_atom": -28}, "structure": {"cell": {"a": 12.806, "b": 7.397, "c": 9.264}, "sites": [["Zr", "8g", 0.1631, 0.1676, 0.25], ["Rh", "4a", 0, 0, 0], ["Rh", "8e", 0.328, 0, 0], ["Ga", "4c", 0, 0.8752, 0.25], ["Ga", "8f", 0, 0.3325, 0.0735], ["Ga", "8g", 0.1079, 0.5573, 0.25], ["Ga", "16h", 0.168, 0.1658, 0.5793]], "relaxed_in": "r²SCAN", "before_relaxation": {"source": "a guess, made by putting other elements into another crystal's structure, and relaxing or resizing it with learned potentials", "space_group": "Cmcm", "cell": {"a": 12.779, "b": 7.404, "c": 9.299}, "sites": [["Zr", "8g", 0.1608, 0.167, 0.25], ["Rh", "4a", 0, 0, 0], ["Rh", "8e", 0.3291, 0, 0], ["Ga", "4c", 0, 0.8735, 0.25], ["Ga", "8f", 0, 0.3326, 0.0717], ["Ga", "8g", 0.1074, 0.5588, 0.25], ["Ga", "16h", 0.1689, 0.166, 0.5796]]}}, "notes_on_the_results": {"notes": ["The states at the Fermi level are averaged over about 0.1 eV. Its bands overlap so little that this average may be what gives it most of them, so they and the Sommerfeld coefficient are only rough.", "The ZrGa₂ in the mixture lies 26 meV per atom below a measured form, which is in space group Cmmm (COD 1522709).", "The relaxed crystal is itself among the listed phases, one built by analogy with a form of Eu₂Rh₃Ga₉.", "No lower state came from starting with parallel spins.", "It has no gap, as the valence and conduction bands overlap, by at least 0.18 eV.", "Its bands, in r²SCAN, touch or overlap only slightly, and that functional can close a real gap."]}, "run_times": {"relaxation_and_ground_state": ["The learned potential PET-MAD, first guess at the structure, which DFT may not use (28 atoms): 10 s on 4 vCPUs (Intel Xeon).", "r²SCAN single point (28 atoms, 3×3×3 k-mesh, spin-polarised): 67 s on 4 vCPUs (Intel Xeon).", "r²SCAN single point, 4 runs (28 atoms): from 13 s (96 k-points, light settings) to 32 s (96 k-points, spin-polarised, light settings) on 16 vCPUs, summing to 73 s.", "r²SCAN relaxation (28 atoms, 96 k-points, 5 steps): 25 s on 16 vCPUs (Intel Xeon).", "r²SCAN single point with band energies, 3 runs (28 atoms, 135 k-points): from 14 s (bands at 26 k-points) to 51 s (bands at 106 k-points) on 16 vCPUs (Intel Xeon), summing to 88 s.", "Together these used 55 vCPU-minutes."]}}